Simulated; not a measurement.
{"formula": "CrCmOS2", "space_group": "C2/m", "property": "refractive index and optical absorption", "method": {"name": "r²SCAN by independent particles, moved to HSE06's gap, without excitons, local fields, phonons or spin–orbit coupling", "program": "dft", "known_error": "We have no test on magnets, and in our tests on 54 other crystals with direct gaps over 1.2 eV, it missed the refractive index measured below the gap by 3% on average."}, "notes": ["In a magnet one shift for all transitions is crude, and those within an ion's own shell, which colour many such crystals, are missing. If p, d or f levels of Cm form a band edge, spin–orbit coupling mixes them, which can brighten a weak or forbidden transition, though not one that parity forbids, and can shrink the spread between polarisations. r²SCAN misplaces the f levels of Cm, so the transitions from or to them are unreliable.", "The onsets share the error of HSE06's gap. We have no test on such magnets, and in our tests on four magnetic dioxides of actinides HSE06 missed the measured gap by 0.3 eV on average.", "The remaining notes are on the crystal's structure and ground state.", "Nearly all the compounds of Cm from which the hull is built are copies of like elements' compounds, so a missing competing phase is likelier than usual.", "r²SCAN can choose the wrong magnetic order, or give one to a crystal that really has none."], "caution": "Some of these results are doubtful; see the notes after them.", "structure": {"cell": {"a": 11.465, "b": 3.662, "c": 7.861, "beta": 90.37}, "sites": [["Cr", "2a", 0, 0, 0], ["Cr", "2d", 0, 0.5, 0.5], ["Cm", "4i", 0.2336, 0, 0.2926], ["O", "4i", 0.334, 0, 0.5604], ["S", "4i", 0.0453, 0, 0.6986], ["S", "4i", 0.3634, 0, 0.9701]], "relaxed_in": "r²SCAN", "starting_structure": "a guess, made by putting other elements into another crystal's structure, with its cell estimated from like compounds, by learned potentials and a fit to DFT's volumes"}, "values": {"refractive_index_at_long_wavelengths": 2.83, "electronic_permittivity": 8.03, "refractive_index_at_589_nm": 3.2, "refractive_index_at_589_nm_by_polarisation": {"at 25° from a": 2.96, "at 26° from c": 3.25, "along b": 3.39}, "birefringence_at_long_wavelengths": 0.27, "birefringence_at_589_nm": 0.422, "abbe_number": null, "onset_of_direct_absorption_at_1_per_μm_eV": 2.31, "onset_above_band_gap_eV": 0.94, "onset_of_direct_absorption_at_10_per_μm_eV": 2.51, "direct_absorption_at_589_nm_per_μm": 0.14, "efficiency_of_an_ideal_solar_cell_0.5_μm_thick_by_direct_absorption_percent": 9.6}, "ground_state": {"method": "r²SCAN", "program": "dft", "energy_above_hull_meV_per_atom": 0, "magnetic_order": "antiferromagnetic", "kind_of_order_is_decided_in_this_method": false}, "notes_on_the_results": {"notes": ["Every transition is moved up by 0.74 eV, which makes the least direct gap 1.95 eV, as in HSE06. The band gap in HSE06 is 1.37 eV, and without phonons nothing is absorbed between the two.", "The transition across r²SCAN's least direct gap is weak: its Kane energy 2|p|²/m is 0.07 eV, as a mean over polarisations. The first transition at that point whose mean Kane energy is 1 eV or more lies 0.56 eV higher.", "Direct absorption that is under 1 per μm, but can still matter in a thick piece, begins at the least direct gap of 1.95 eV.", "Some polarisation reaches 1 per μm at 2.21 eV, and at 2.41 eV all of them do, a spread of 0.20 eV. The first polarisation lies nearly perpendicular to the bc plane and the last along b, 90° apart.", "Up to 9 eV, the mean ε₂, smoothed by 0.1 eV, has peaks of 8.6 at 4.5 eV and 7.3 at 7.0 eV.", "Light of 589 nm lies above the direct gap, so the index there is the real part of a complex one, which we haven't tested and which can change fast with the wavelength. The mean index rises by 0.4505 from 656 to 486 nm, for an Abbe number of 4.9, which doesn't count, since the crystal absorbs at or near those wavelengths.", "Sunlight (AM1.5G) offers 34.1 mA/cm² above the band gap of 1.37 eV, of which a film 500 nm thick on a mirror, with no reflection at its front, absorbs 10.0 by direct transitions. With only the radiative loss of a perfect absorber with that gap, a film's efficiency would be 9.6%. With so indirect a gap a real film also absorbs with a phonon's help, as silicon does, and could be far more efficient.", "The remaining notes are on the crystal's structure and ground state.", "The magnetic order is undecided, since the lowest states are too close to rank with confidence.", "The gap depends on the order: in r²SCAN and on the same k-points, another state, with a net moment of 4.0 μB per formula unit, has a gap that is 0.13 eV narrower.", "Without a U, the gap in r²SCAN of a compound with moments on an open d shell can be several times too narrow."]}, "run_times": {"this_property": ["HSE06 single point with band energies (20 atoms, 30 k-points, bands at 7 k-points, spin-polarised): 10 min on 16 vCPUs (Intel Xeon).", "r²SCAN single point with independent-particle optics, 2 runs (20 atoms, 120 k-points, spin-polarised): 2.3 min (1 k-point for the optics, 95 empty bands) and 76 min (136 empty bands, k·p interpolation between the k-points) on 16 vCPUs (Intel Xeon).", "Together these used 24 vCPU-hours."]}}